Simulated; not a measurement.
{"formula": "Ba2YSbO6", "space_group": "Fm-3m", "property": "point defect", "of": {"defect": "W on Sb's site"}, "method": {"name": "HSE06 supercell at one k-point, with the atoms held where r²SCAN left them after a search in PBEsol, and corrected for its size", "program": "VASP 6.6.1, with our DFT code for the band gap and the permittivities, and pydefect 0.10.1 for the correction", "known_error": "Twenty donors' levels were 0.13 eV from measured ones on average, but the eight deeper than 0.1 eV were 0.3 off and the worst 1.2."}, "notes": ["Where W has a partly filled d or f shell, its levels are less sure, since its structures and spins are r²SCAN's, and a hybrid too can misplace such a shell.", "Each charge's spin was chosen in PBEsol, at a k-point that splits degenerate levels, so a higher one may be the true one. Only the nearest neighbours are listed, so longer bonds may be left out.", "The remaining notes are on the crystal's structure and ground state.", "The gap in r²SCAN is typically 20 to 30% too narrow, by our tests."], "caution": "Some of these results are doubtful; see the notes after them.", "structure": {"cell": {"a": 8.434}, "sites": [["Ba", "8c", 0.25, 0.25, 0.25], ["Y", "4a", 0, 0, 0], ["Sb", "4b", 0.5, 0.5, 0.5], ["O", "24e", 0.2639, 0, 0]], "relaxed_in": "r²SCAN", "starting_structure": "a calculated one from the Materials Project"}, "values": {"host_band_gap_eV": 5.72, "stable_charges": null, "transition_levels": [{"charges": "+1/0", "above_valence_band_eV": 3.73, "below_conduction_band_eV": 1.99}, {"charges": "0/-1", "above_valence_band_eV": 4.36, "below_conduction_band_eV": 1.36}, {"charges": "-1/-3", "above_valence_band_eV": null, "below_conduction_band_eV": null}]}, "ground_state": {"method": "r²SCAN", "program": "our DFT code", "energy_above_hull_meV_per_atom": 0, "magnetic_order": "none"}, "notes_on_the_results": {"notes": ["Charges from +1 to −3 were calculated, in a supercell of 60 atoms whose images lie 10.3 Å apart. There, at one mean-value k-point, away from Γ, VASP relaxed 17 defect structures with PBEsol, and then, with r²SCAN, the best at each charge that the defect held. A relaxation stops, often at its first step in the second functional, once it is predicted to gain under 4 meV more in the first or 8 meV in the second, and that gain is counted. One that runs out of steps may have up to 50 meV left. The size correction (after Kumagai and Oba) uses a static permittivity of 22.", "VASP then ran HSE06 on five of the defect's structures and on the perfect cell, with the atoms held. Those are the states that were stable in r²SCAN or might become so, and the hybrid hasn't tested any other charge. The valence-band top is the perfect cell's highest level, moved by r²SCAN's step from its k-point to the true top, and the gap of 5.7 eV is HSE06's by our DFT code. These values leave out spin–orbit coupling, which hardly changes the ground state's gap.", "The study in r²SCAN has these doubts. At a charge of −3, but for the move of the conduction-band bottom to HSE06's, electrons are bound hardly more deeply than in the perfect crystal, if at all, and may lie on the host. So that charge isn't counted. Whether a charge more negative than −1 is stable isn't known, since that turns on an energy that this method can't give. The hybrid ran only on its structures, so a level beside a charge of −3 isn't settled here either.", "As the Fermi level rises through the gap, the defect's charge seems to go from +1 to 0, then −1, then −3. (+1/0) lies 3.73 eV above the valence-band top and 1.99 eV below the conduction-band bottom. (0/−1) lies 4.36 eV above the valence-band top and 1.36 eV below the conduction-band bottom. (−1/−3) isn't settled, and came out 5.14 eV above the valence-band top and 0.58 eV below the conduction-band bottom. It takes more than one electron at once (negative U), and there the charge −2 lies 0.49 eV higher.", "Counting from the valence-band top, the study from r²SCAN's energies, in the same gap, has (+1/0) at 3.96 eV; (0/−1) at 4.51 eV; (−1/−3) at 5.23 eV. Not all of that study's levels are settled.", "At a charge of +1, it has 6 O at 1.94 Å, where Sb had 6 O at 1.99 Å. At a charge of 0, with one unpaired electron and 83% of the atoms' spin on one W, it has 6 O at 1.94 to 2.02 Å, where Sb had 6 O at 1.99 Å. At a charge of −1, with two unpaired electrons and 88% of the atoms' spin on one W, it has 6 O at 2.04 Å, where Sb had 6 O at 1.99 Å. At a charge of −3, with two unpaired electrons and 89% of the atoms' spin on one W, it has 6 O at 2.01 to 2.09 Å, where Sb had 6 O at 1.99 Å.", "HSE06 often makes so wide a gap too narrow, by a few tenths of an eV or, in the widest, by over 2 eV, so levels may lie further from one edge or both than is given, and one just inside the true gap may be missed."]}, "run_times": {"this_property": ["Our DFT code, HSE06 single point with band energies (10 atoms, 4×4×4 k-mesh, bands at 1 k-point): 16 s on 16 vCPUs (AMD EPYC).", "Our DFT code, r²SCAN single point with band energies (10 atoms, 5×5×5 k-mesh, bands at 4 k-points): 8 s on 4 vCPUs (Intel Xeon).", "Our DFT code, r²SCAN DFPT Γ-point phonons, permittivity and Born charges with their ground state (10 atoms, 4×4×4 k-mesh, further k-points of its own for the field's response): 40 s on 4 vCPUs (AMD EPYC).", "pydefect, finite-size charge corrections, 23 runs: 2 to 3 s each on 4 vCPUs, summing to 49 s.", "Its runs, timed or not, include those on the perfect crystal, and the semilocal search for the defect's structures."]}}